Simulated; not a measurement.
{"formula": "SrMnSbF", "space_group": "P4/nmm", "property": "core-level shift in X-ray photoemission", "of": {"line": "Sb 3d", "reference": "antimony, in space group 166"}, "method": {"name": "r²SCAN without spin–orbit coupling, with a core electron taken out of one atom in a supercell of 64 atoms, and the valence electrons relaxed (ΔSCF). Our own script subtracts the reference crystal's result", "program": "VASP 6.6.1, with our DFT code and pydefect 0.10.1 for a charged supercell's images", "known_error": "Our only tests on magnets were ten lines of Fe, Co, Ni, NiO, Co₃Sn₂S₂, CuBi₂O₄ and VN (to which r²SCAN gives moments), of which divalent Cu's lay 1.5 eV below the measured one, and the others from 0.7 below to 0.4 above, while in ionic oxides without moments most lines were about 1 eV too high."}, "notes": ["The hole leaves the supercell charged. The screening part includes a correction of +0.25 eV for its periodic images, with the electrons' permittivity of 5.4 to 8.8 that our DFT code gives in PBEsol+U.", "Counted from the valence band's top, as the known error's measurements of such crystals are too, a shift tells as much of that top as of the atom's charge. Counted from the Fermi level, as most spectra are, the line would lie higher by up to that top's real distance from the conduction band. The top is r²SCAN's, whose error differs between kinds of state, so a small shift between two crystals with unlike tops may be the functional's.", "If the valence band's top is mainly of the p states of Sb, spin–orbit coupling would raise it, and the shift with it, by tenths of an eV.", "A positive shift is a higher binding energy than the reference's. The initial-state part is from the level's depth in the ground state, and the screening part is positive where the hole is screened less well than in the reference. Satellites, vibrations and surfaces are left out.", "The level's depth is from the crystal's own cell, and the screening part from two runs of the supercell with the same settings, with the hole and without. There the hole's atom is a species of its own, and the others may have softer PAW files.", "The reference was calculated at its measured structure.", "The remaining notes are on the crystal's structure and ground state.", "r²SCAN can choose the wrong magnetic order, or give one to a crystal that really has none."], "caution": "The crystal's structure or ground state is in some doubt; see the notes after the results.", "structure": {"origin_choice": 2, "cell": {"a": 4.319, "c": 9.483}, "sites": [["Sr", "2c", 0.25, 0.25, 0.3639], ["Mn", "2a", 0.75, 0.25, 0], ["Sb", "2c", 0.25, 0.25, 0.8222], ["F", "2b", 0.75, 0.25, 0.5]], "relaxed_in": "r²SCAN", "starting_structure": "a calculated one from the Materials Project"}, "values": {"binding_energy_from_the_valence_band_top_eV": 527.17, "binding_energy_shift_eV": -1.03, "initial_state_part_eV": -1.6, "screening_part_eV": 0.58, "counted_from": "the valence band's top", "reference_counted_from": "the Fermi level"}, "ground_state": {"method": "r²SCAN", "program": "our DFT code", "energy_above_hull_meV_per_atom": 0, "magnetic_order": "antiferromagnetic"}, "notes_on_the_results": {"notes": ["The spins were started in the crystal's antiferromagnetic order. The reference, antimony, is calculated with no moments allowed, so any shift includes what the moments themselves do.", "The remaining notes are on the crystal's structure and ground state.", "Without a U, the gap in r²SCAN of a compound with moments on an open d shell can be several times too narrow."]}, "run_times": {"this_property": ["Our DFT code, PBEsol+U DFPT permittivity and Born charges with their ground state (8 atoms, 192 k-points, 1,176-point k-mesh for the field's response in a reduced basis, 2,048-point k-mesh for the sum of the electric susceptibility, spin-polarised): 1.9 min on 16 vCPUs (AMD EPYC).", "pydefect, image-charge correction: 3 s on 4 vCPUs (AMD EPYC).", "Its runs, timed or not, include those on its reference."]}}